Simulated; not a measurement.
{"formula": "NaCaBeCl5", "space_group": "C2/c", "property": "refractive index and optical absorption", "method": {"name": "r²SCAN+rVV10 by independent particles, moved to HSE06's gap, without excitons, local fields, phonons or spin–orbit coupling", "program": "dft", "known_error": "In our tests on 54 crystals with direct gaps over 1.2 eV, it missed the refractive index measured below the gap by 3% on average, while Abbe numbers were about a quarter too high, and absorption near the edge was often only half the measured."}, "notes": ["The onsets rest on HSE06's gap, which is too narrow in such halides, and leave out excitons, which lower a real edge and so take back part of that error. In our tests on five, that gap lay from 1.5 eV under the measured edge of absorption to 0.3 above it.", "The remaining notes are on the crystal's structure and ground state.", "The gap of a halide in r²SCAN+rVV10 is typically 25 to 35% too narrow, by our tests."], "structure": {"cell": {"a": 8.467, "b": 10.822, "c": 9.377, "beta": 113.74}, "sites": [["Na", "4e", 0, 0.3566, 0.25], ["Ca", "4a", 0, 0, 0], ["Be", "4e", 0, 0.6807, 0.25], ["Cl", "4e", 0, 0.1094, 0.25], ["Cl", "8f", 0.1343, 0.2131, 0.6594], ["Cl", "8f", 0.1589, 0.432, 0.9242]], "relaxed_in": "r²SCAN+rVV10", "starting_structure": "a calculated one from the Alexandria database"}, "values": {"refractive_index_at_long_wavelengths": 1.64, "electronic_permittivity": 2.7, "refractive_index_at_589_nm": 1.66, "birefringence_at_long_wavelengths": 0.007, "birefringence_at_589_nm": 0.007, "abbe_number": 49, "onset_of_direct_absorption_at_1_per_μm_eV": 7.0, "onset_above_band_gap_eV": 0.19, "onset_of_direct_absorption_at_10_per_μm_eV": 7.45, "direct_absorption_at_589_nm_per_μm": 0, "efficiency_of_an_ideal_solar_cell_0.5_μm_thick_by_direct_absorption_percent": 0.0}, "ground_state": {"method": "r²SCAN+rVV10", "program": "dft", "energy_above_hull_meV_per_atom": 39, "magnetic_order": "none"}, "notes_on_the_results": {"notes": ["Every transition is moved up by 0.77 eV, which makes the least direct gap 6.81 eV, as in HSE06. That is also its band gap.", "The transition across r²SCAN+rVV10's least direct gap, at Γ, is allowed: its Kane energy 2|p|²/m is 1.43 eV, as a mean over polarisations.", "Some polarisation reaches 1 per μm at 6.84 eV, and at 7.26 eV all of them do, a spread of 0.43 eV. The first polarisation lies at 7° from a and the last along b, 90° apart.", "Up to 14 eV, the mean ε₂, smoothed by 0.1 eV, has a peak of 4.1 at 10.2 eV."]}, "run_times": {"this_property": ["HSE06 single point with band energies (16 atoms, 18 k-points, bands at 4 k-points): 19 s on 16 vCPUs (Intel Xeon).", "r²SCAN+rVV10 single point with independent-particle optics (16 atoms, 45 k-points, 144 bands, k·p interpolation between the k-points): 2.5 min on 4 vCPUs (Intel Xeon).", "r²SCAN+rVV10 single point with independent-particle optics (16 atoms, 45 k-points, 1 k-point for the optics, 56 empty bands): 59 s on 4 vCPUs (Intel Xeon).", "Together these used 19 vCPU-minutes."]}}